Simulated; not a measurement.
{"formula": "In2GaAlS6", "space_group": "C2/c", "property": "band gap", "method": {"name": "HSE06, without phonons or spin–orbit coupling, but for the values that name the coupling", "program": "dft", "known_error": "In our tests on 150 semiconductors to which it gave 1 to 4 eV, HSE06 missed the measured gap by 0.3 eV on average, and was up to about 1 eV too narrow in ionic ones."}, "values": {"band_gap_eV": 2.24, "gap_type": "direct", "valence_top_at": "Γ", "conduction_bottom_at": "Γ", "least_direct_gap_eV": 2.24, "band_gap_with_spin_orbit_eV": 2.24}, "structure": {"cell": {"a": 11.557, "b": 15.7, "c": 5.907, "beta": 120.49}, "sites": [["In", "8f", 0.1293, 0.0845, 0.0802], ["Ga", "4e", 0, 0.3202, 0.25], ["Al", "4e", 0, 0.6745, 0.25], ["S", "8f", 0.1105, 0.4083, 0.6078], ["S", "8f", 0.1298, 0.0774, 0.6438], ["S", "8f", 0.131, 0.2515, 0.1239]], "relaxed_in": "r²SCAN", "starting_structure": "a calculated one from the Alexandria database"}, "ground_state": {"method": "r²SCAN", "program": "dft", "energy_above_hull_meV_per_atom": 56, "band_gap_eV": 1.74, "magnetic_order": "none"}, "notes_on_the_results": {"notes": ["Spin–orbit coupling doesn't change the gap in r²SCAN on this structure, and so is taken not to change HSE06's."]}, "run_times": {"this_property": ["HSE06 single point with band energies (20 atoms, 24 k-points, bands at 3 k-points): 30 s on 16 vCPUs (AMD EPYC).", "r²SCAN+SOC single point with band energies (20 atoms, 24 k-points, with a search for the band edges over many further k-points): 22 s on 16 vCPUs (AMD EPYC).", "Together these used 14 vCPU-minutes.", "Of these, the runs added for a study of the band edges with spin–orbit coupling (methods run: r²SCAN+SOC) used 5.9 vCPU-minutes.", "A calculation may also rest on runs that weren't added for it."]}}